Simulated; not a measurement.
{"formula": "LiNpCu2P2", "space_group": "P-3m1", "property": "plasma frequency and Fermi velocity", "method": {"name": "r²SCAN", "program": "The DFT code and BoltzTraP2 26.3.1", "known_error": "In our tests on 28 metals, its plasma frequencies missed the measured ones by 13% in the median and were mostly too high, most of all in the magnets Fe and FeSn, at 1.7 and 2.6 times the measured."}, "notes": ["BoltzTraP2 interpolated the bands from 712 irreducible k-points. The sums over the Fermi surface are at 300 K, without spin–orbit coupling. The plasma frequency is Drude's, unscreened. All electrons are taken to have one mean free path λ, which isn't calculated. Correlations that make electrons heavier are left out.", "In reality an actinide's 5f bands are much changed by spin–orbit coupling and by correlation, which are left out, so these figures are only a rough guide wherever those bands reach the Fermi level.", "These are the figures of the magnetic order that is given, and can change much with that order.", "The remaining notes are on the crystal's structure and ground state.", "A partly filled 5f shell has several states in r²SCAN, and a calculation can end in one that is up to 0.1 eV per atom above the lowest, with another gap and another ranking of the magnetic orders. In our tests, r²SCAN's volumes for metals with moments on uranium, plutonium or americium ran from 6% too small to 15% too large.", "The ground state's moments on neptunium are the spins alone, without the orbital moments that spin–orbit coupling brings. The real moments on neptunium, and their order, may be quite different, and in many such metals they vanish.", "DFT can miss strong correlation in the 5f bands of neptunium, so the real states at the Fermi level may be quite different.", "r²SCAN can give a metal moments that are too large, or that the real one lacks, and can choose the wrong order."], "values": {"plasma_frequency_eV": 2.26, "rms_fermi_velocity_1e5_m_per_s": 5.55, "resistivity_times_mean_free_path_1e-16_ohm_m2": 55.0, "lowest_plasma_frequency_eV": 1.83, "highest_plasma_frequency_eV": 2.45, "resistivity_times_mean_free_path_along_best_axis_1e-16_ohm_m2": 47.9, "resistivity_times_mean_free_path_along_worst_axis_1e-16_ohm_m2": 78.5, "spin_polarisation_of_current_percent": 77}, "structure": {"cell": {"a": 3.986, "c": 6.658}, "sites": [["Li", "1a", 0, 0, 0], ["Np", "1b", 0, 0, 0.5], ["Cu", "2d", "1/3", "2/3", 0.1602], ["P", "2d", "1/3", "2/3", 0.7669]], "relaxed_in": "r²SCAN", "starting_structure": "a calculated one, made by putting other elements into a structure from the Materials Project or the Crystallography Open Database and relaxing it with the learned potential PET-OMat"}, "ground_state": {"method": "r²SCAN", "program": "dft", "energy_above_hull_meV_per_atom": 0, "magnetic_order": "ferromagnetic"}, "notes_on_the_results": {"notes": ["The plasma frequency is 2.45 eV in the ab plane and 1.83 along c, with a root mean square of 2.26.", "The resistivity times λ is 47.9 × 10⁻¹⁶ Ω m² in the ab plane and 78.5 along c, with a harmonic mean of 55.0.", "The mean plasma frequency is 2.13 eV for the majority spin and 0.77 eV for the minority spin, which add in squares. In these sums the two spins have 0.08 and 0.02 states per eV and atom, with root-mean-square velocities of 5.76 and 4.46 × 10⁵ m/s. With one relaxation time, the current's spin polarisation is 77%, in favour of the majority spin."]}, "run_times": {"this_property": ["r²SCAN single point with band energies, 5 runs (6 atoms, 1,176 k-points, spin-polarised): from 16 s (bands at 101 k-points) to 88 s (bands at 320 k-points) on 16 vCPUs (Intel Xeon), summing to 3.5 min.", "BoltzTraP2, band interpolation and Boltzmann transport, 3 runs (6 atoms, 6 bands): from 3 s (101 irreducible k-points) to 5 s (712 irreducible k-points) on 4 vCPUs (AMD EPYC), summing to 11 s.", "Together these used 56 vCPU-minutes."]}}